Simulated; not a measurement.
{"formula": "BaCaMgAs2", "space_group": "Cmc2_1", "property": "effective masses", "method": {"name": "r²SCAN+rVV10 without spin–orbit coupling or phonons, as the bare bands' conductivity masses, averaged over each edge's carriers at 300 K", "program": "The DFT code and BoltzTraP2 26.3.1", "known_error": "In our tests against HSE06 with spin–orbit coupling, r²SCAN's mean masses were 8% off for the electrons of 12 semiconductors and 13% off for the holes of nine, which were mostly too light."}, "notes": ["A carrier's mass is the harmonic mean over directions.", "The distance to the next band is the least at one k-point, among the states within 0.1 eV of the edge.", "Coordinates of k are in the reciprocal axes of the conventional cell."], "caution": "The crystal's structure or ground state is in some doubt; see the notes after the results.", "structure": {"cell": {"a": 4.451, "b": 17.702, "c": 7.095}, "sites": [["Ba", "4a", 0, 0.1983, 0], ["Ca", "4a", 0, 0.0257, 0.2939], ["Mg", "4a", 0, 0.4071, 0.127], ["As", "4a", 0, 0.1631, 0.5312], ["As", "4a", 0, 0.4455, 0.5034]], "relaxed_in": "r²SCAN+rVV10", "starting_structure": "a calculated one from the Open Quantum Materials Database"}, "values": {"electron_mass_mₑ": 0.36, "electron_masses_by_direction_mₑ": {"along a": 0.17, "along c": 0.71, "along b": 0.96}, "electron_density_of_states_mass_mₑ": 0.47, "effective_density_of_conduction_states_at_300_K_per_cm3": 8.1e+18, "conduction_bottom_at": "zone-boundary point k = (0, 1, 0)", "distance_to_the_next_conduction_band_eV": 1.25, "hole_mass_mₑ": 0.45, "hole_masses_by_direction_mₑ": {"along c": 0.2, "along b": 1.1, "along a": 1.1}, "hole_density_of_states_mass_mₑ": 0.58, "effective_density_of_valence_states_at_300_K_per_cm3": 1.1e+19, "valence_top_at": "Γ", "distance_to_the_next_valence_band_eV": 0.23}, "ground_state": {"method": "r²SCAN+rVV10", "program": "dft", "energy_above_hull_meV_per_atom": 0, "magnetic_order": "none"}, "notes_on_the_results": {"notes": ["The remaining notes are on the crystal's structure and ground state.", "At its size, the gap in r²SCAN+rVV10 is typically 20 to 40% too narrow, by our tests, and can be under half the real one."]}, "run_times": {"this_property": ["r²SCAN+rVV10 single point with band energies, 6 runs (10 atoms, 120 k-points): from 9 s (bands at 42 k-points) to 23 s (bands at 320 k-points) on 16 vCPUs (AMD EPYC), summing to 1.7 min.", "BoltzTraP2, band interpolation and Boltzmann transport (10 atoms, 4 bands, 646 irreducible k-points): 19 s on 4 vCPUs (AMD EPYC).", "Together these used 29 vCPU-minutes."]}}